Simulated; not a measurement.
{"formula": "Cs2AgBiBr6", "space_group": "Fm-3m", "property": "the electronic and static permittivities, Born charges and optical vibrations at Γ", "method": {"name": "the dielectric response, starting from the crystal as relaxed in RPBE", "program": "our DFT code", "run_in": "RPBE", "as_run": ["Our DFT code calculated the response to a field and the vibrations at Γ by perturbation theory in RPBE, for the relaxed crystal."], "by_quantity": ["birefringence: RPBE, of the electrons alone, at long wavelengths; in size", "refractive index: RPBE, of the electrons alone, at long wavelengths"], "in_general": "Perturbation theory gives the electronic permittivity and, except in most magnets, the Born charges. Where it can't take the ground state's functional, another stands in. Harmonic vibrations give the ions' part. Against measurements, r²SCAN's electronic permittivity was typically 5% off (HSE06's 2%), at worst 31% high or 66% low, and the top frequency 3%. Across 120 crystals, r²SCAN's static permittivity was typically 4% off below 20, and 21% above. Our DFT code gives the electrons' response and force constants. A repeat uses VASP. Our own scripts take slopes where runs give only forces or Berry phases, impose symmetry and sum rules, find the modes, and apply Gonze and Lee's formulas."}, "notes": ["Our DFT code calculated the response to a field and the vibrations at Γ by perturbation theory in RPBE, for the relaxed crystal."], "caution": "Some of these results are doubtful; see the notes after them.", "values": {"electronic_permittivity": 4.32, "static_permittivity": 36.3, "refractive_index": 2.078, "birefringence": 0, "lowest_optical_vibration_at_Γ_in_cm⁻¹": -11, "highest_vibration_at_Γ_without_the_longitudinal_shift_in_cm⁻¹": 146, "highest_vibration_at_Γ_with_the_longitudinal_shift_in_cm⁻¹": 147}, "structure": {"cell": {"a": 11.805}, "sites": [["Cs", "8c", 0.25, 0.25, 0.25], ["Ag", "4a", 0, 0, 0], ["Bi", "4b", 0.5, 0.5, 0.5], ["Br", "24e", 0.2525, 0, 0]], "relaxed_in": "RPBE", "starting_structure": "a calculated one from the Materials Project"}, "notes_on_the_results": {"notes": ["Electronic permittivity ε∞, with the ions held: 4.32. Well below the gap and above the vibrations, the mean gives a refractive index of 2.078.", "Born charges in e, as means over directions: Cs +1.33, Ag +2.08, Bi +4.60, Br −1.56 (principal values −3.20, −0.74 and −0.74).", "Static permittivity, with the ions free and the cell held: 36.3. Of the 32.0 that the ions add to the mean, 27.2 comes from the vibration at 29 cm⁻¹ (kinetic energy 67% Ag and 30% Br). No mean frequency of the polar vibrations is given, since the lowest vibration came out imaginary.", "Optical vibrations at Γ, without the longitudinal shift, in cm⁻¹: 11i (×3), 26* (×3), 28 (×3), 29* (×3), 38 (×3), 63 (×3), 67* (×3), 101 (×2), 110* (×3), 146. Those marked * are infrared-active. The lowest one's kinetic energy is 100% Br, and the highest one's 100% Br. With the field that a long polar wave brings, the highest frequency in any direction is 147 cm⁻¹, and that vibration's kinetic energy is 60% Br and 38% Bi.", "The lowest frequency is too near zero to tell whether the crystal would distort, since for such a vibration a real one under 20 cm⁻¹ can't be told from an imaginary one."], "on_the_method": {"caveats": ["No mean frequency of the polar vibrations is given, since the lowest vibration came out imaginary.", "The lowest frequency is too near zero to tell whether the crystal would distort, since for such a vibration a real one under 20 cm⁻¹ can't be told from an imaginary one."]}}, "run_times": {"this_calculation": ["Our DFT code, RPBE DFPT Γ-point phonons, permittivity and Born charges with their ground state (10 atoms, 4×4×4 k-mesh, 4×4×4 k-mesh for the field's response in a reduced basis): 1.9 min on 16 vCPUs (AMD EPYC)."]}}